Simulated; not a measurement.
{"formula": "Mg2Ga2Se3S2", "space_group": "P-3m1", "property": "large polarons", "method": {"name": "r²SCAN+rVV10, by Fröhlich's model and Feynman's solution of it, from the band masses, the Born charges and the vibrations at Γ, with the response to a field in r²SCAN", "program": "dft", "known_error": "In our tests on six simple semiconductors and halides, the electrons' coupling lay within 20% of the value that follows from measurements in five (listed by Devreese, arXiv:cond-mat/0004497) and was half of it in CuCl (whose measured phonon we took from memory), and holes, edges of d or f bands and compounds of Pb, Bi or Po weren't tested."}, "notes": ["Spin–orbit coupling is left out. Where an edge is made of the levels of Se, other than s levels, it can change that carrier's mass severalfold, and the other values change with the mass.", "Masses are in electron masses, at the polar phonons' energy from each band edge, and α is the Fröhlich coupling. The model leaves out short-range forces, which can trap a carrier whatever its α.", "The remaining notes are on the crystal's structure and ground state.", "The gap in r²SCAN+rVV10 is typically 20 to 30% too narrow, by our tests."], "caution": "Some of these results are doubtful; see the notes after them.", "structure": {"cell": {"a": 3.82, "c": 15.666}, "sites": [["Mg", "2d", "1/3", "2/3", 0.1025], ["Ga", "2d", "1/3", "2/3", 0.6757], ["Se", "1a", 0, 0, 0], ["Se", "2d", "1/3", "2/3", 0.3948], ["S", "2d", "1/3", "2/3", 0.8153]], "relaxed_in": "r²SCAN+rVV10", "starting_structure": "a calculated one, made by putting other elements into a structure from the Materials Project or the Crystallography Open Database and relaxing it with the learned potential PET-OMat"}, "values": {"electron_frohlich_coupling": 0.601, "electron_polaron_binding_meV": 21, "electron_polaron_mass_m_e": 0.19, "hole_frohlich_coupling": null, "hole_polaron_binding_meV": null, "hole_polaron_mass_m_e": null, "mean_longitudinal_polar_phonon_meV": 35}, "ground_state": {"method": "r²SCAN+rVV10", "program": "dft", "energy_above_hull_meV_per_atom": 4, "magnetic_order": "none"}, "notes_on_the_results": {"notes": ["ε∞ is 5.84 and ε₀ is 10.2, and 1/ε∞ − 1/ε₀, as a mean over directions, is 0.0718. The longitudinal polar modes that screen most lie between 26 and 54 meV.", "Electrons, at Γ: the conductivity mass is 0.17, and α uses ⟨√m⟩² = 0.18. Summed over the polar modes, α is 0.60, and with a mean phonon of 35 meV the length √(ħ/2mω) is 24.6 Å. The polaron is bound by 21.4 meV, and its mass is 0.19.", "Holes, at Γ: the conductivity mass is 2.1, and α uses ⟨√m⟩² = 1.7, over 2 bands. Summed over the polar modes, α is 1.76, and with a mean phonon of 36 meV the length √(ħ/2mω) is 7.8 Å. The polaron is bound by 65.1 meV, and its mass is 3.5. With the band's anisotropy, the coupling is taken to add to the polaron's mass as α = 2.53 would in a round band. The bands' mixing, which is left out, would make the polaron heavier. By direction and band, the masses run from about 0.21 to 170 or more, so one mass stands for them only roughly. None of these numbers for the holes counts as a value, since in some directions their band turns back short of the energy at which its mass is fitted, which can make the conductivity mass several times too light.", "With so narrow a calculated gap, ε∞ and a light band's mass can be far off, and the polarons' values with them."]}, "run_times": {"this_property": ["r²SCAN+rVV10 finite-difference Γ-point phonons with their ground state (9 atoms, 144 k-points): 38 s on 16 vCPUs (AMD EPYC).", "r²SCAN DFPT permittivity and Born charges with their ground state (9 atoms, 144 k-points, 432-point k-mesh for the density and further k-points of its own for the field's response): 44 s on 16 vCPUs (AMD EPYC).", "r²SCAN+rVV10 single point with band energies (9 atoms, 72 k-points, bands at 56 k-points): 13 s on 4 vCPUs (AMD EPYC).", "Together these used 23 vCPU-minutes."]}}